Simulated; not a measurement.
{"formula": "Li2NiSi3", "space_group": "P6_3/mmc", "property": "optical response and colour of a metal", "method": {"name": "r²SCAN", "program": "dft", "known_error": "In our tests on 21 metals, its reflectance near 633 nm missed the measured one by 4 percentage points in the median, but by 19 to 28 in copper, TiN and AuAl₂, and in an earlier test by 38 in VN."}, "notes": ["The spectrum is that of independent particles, without local fields or spin–orbit coupling. The free electrons' damping isn't calculated, but taken as 0.1 eV. The transitions between bands are smeared by 0.1 eV, and their lifetimes, which would smooth peaks and dips, are left out.", "A reflectance is a flat surface's at normal incidence, and the colour is that of its mirror reflection in daylight. They and ε are means over polarisations. The film is free-standing and has that mean ε, and the sunlight is AM1.5G. The sphere is far smaller than the wavelength, and a value for a range is a mean over photon energy. The dip is the lowest clear local minimum from 390 to 750 nm, and its place is only rough.", "The lowest plasmon is taken as the first energy at which ε₁ rises through zero with an ε₂ under 2, or under 5 if that zero is sharp. The strongest peak of energy loss can lie far higher. Over 8 eV ε₁ often grazes zero, so the plasmon can be many eV wide, and another zero could have counted. Its energy hasn't been tested against measurement."], "values": {"unscreened_plasma_energy_of_free_electrons_eV": 3.22, "least_unscreened_plasma_energy_over_polarisations_eV": 2.92, "polarisation_of_plasmon_and_onset": "across c", "lowest_plasmon_eV": 17.56, "interband_onset_eV": null, "reflectance_percent": {"450 nm": 58, "550 nm": 59, "633 nm": 61, "650 nm": 60}, "permittivity_at_633_nm": {"ε1": 2.6, "ε2": 34}, "dip_in_reflectance": {"wavelength_nm": 480, "reflectance_percent": 55}, "interband_ε2": {"0.5 eV": 18, "0.75 eV": 14, "1 eV": 21, "1.25 eV": 41, "1.5 eV": 37, "2 eV": 33, "3 eV": 18, "5 eV": 9.6}, "colour_CIELAB": {"L*": 81, "a*": 2, "b*": 2, "C*": 3}, "sunlight_absorbed_by_an_opaque_piece_percent": 42, "daylight_through_a_10_nm_film_percent": 16, "width_of_hyperbolic_range_eV": 0.0, "absorption_of_a_small_sphere_in_water_um2_per_um3": {"400 to 700 nm": 11, "700 to 1350 nm": 2.8}, "mean_interband_ε2_from_800_to_2500_nm": 27}, "structure": {"cell": {"a": 4.964, "c": 7.435}, "sites": [["Li", "4f", "1/3", "2/3", 0.0639], ["Ni", "2a", 0, 0, 0], ["Si", "6h", 0.83, 0.66, 0.25]], "relaxed_in": "r²SCAN", "starting_structure": "a guess, made by putting other elements into another crystal's structure, and relaxing or resizing it with learned potentials"}, "ground_state": {"method": "r²SCAN", "program": "dft", "energy_above_hull_meV_per_atom": 0, "magnetic_order": "none"}, "notes_on_the_results": {"notes": ["The free electrons' plasma energy is 3.22 eV (3.4 across c and 2.9 along c). The plasmon is given for light polarised across c, where the crystal conducts best. That polarisation's ε₁ first rises through zero at 0.57 eV, but with an ε₂ of 24 that is too damped to count as a plasmon. The lowest zero that is sharp, or has little loss, is the plasmon at 17.56 eV.", "Up to 8 eV, the mean ε₂ of the transitions between bands has a local peak of 40 at 1.3 eV. For light polarised across c, the ε₂ of the transitions between bands is already over 1 at 0.3 eV, the lowest energy that is looked at, so no onset is given. A clear window, in which it stays under 1 just above the plasmon, is looked for only where the plasmon lies under 5 eV.", "At 633 nm, depending on the polarisation, it reflects 62% across c and 59% along c, a contrast of 3 points.", "The absorption of a small sphere of it in water has no strong, clear peak between 0.5 and 5 eV, but rises to 57 μm² per μm³ by 5 eV. The sphere's plasmon needs ε₁ near −3.5 and a small ε₂.", "From 3.44 eV to 4.75 eV, ε₁ is negative for one polarisation and positive for another, and that is the widest of several such stretches. But to count as hyperbolic it has to be larger in size than ε₂ in both, and no such range is 0.05 eV wide. Within that stretch it comes nearest at 3.96 eV, where ε is −7.1 + 12i across c and 3.4 + 9.7i along c."]}, "run_times": {"this_property": ["r²SCAN single point with independent-particle optics (12 atoms, 486 k-points, 98 bands, k·p interpolation between the k-points): 70 s on 4 vCPUs (Intel Xeon)."]}}